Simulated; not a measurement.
{"formula": "Ca5Rh2", "space_group": "C2/m", "property": "orbital make-up of the electronic states", "method": {"name": "r²SCAN, with Löwdin's projections of the states", "program": "our DFT code", "known_error": "In our tests on 61 crystals, our DFT code and VASP agreed within 0.05 eV on a centre and 1 point on a share nine times in ten, but another choice of orbitals often changes a share by 10 to 60% of itself, and typically moves a centre by 0.1 eV, or by 0.3 for an early metal's d and 0.7 for a metal's p."}, "notes": ["Our DFT code projects the states on free atoms' orbitals, made orthogonal by Löwdin's method, and our own script averages over energy, so counts and shares are approximate.", "A shell's centre is the mean energy of the middle 80% of its filled states, over all its element's atoms, and its marks are the means around their 10% and 90% points. Its count includes its share of the bonds, so a formally empty shell has one too.", "Energies are from the Fermi level, and states are counted down to −12 eV. A shell may have gaps between its marks, so its centre is a mean and needn't be a level. Weight in a distant band can pull a mark far out, and the centre too.", "Densities of states are of both spins, and are converged to about 5%, except beside narrow peaks and in dips. Those at the Fermi level are averaged over about 0.1 eV, so beside a steep edge they take in its tail.", "The rest of the states lies in shells that aren't named, such as most elements' outer s, or in no orbital, as between the atoms. Most metals' empty p shells aren't projected on, so their neighbours' counts and shares take in part of that weight.", "The empty d shell of Ca is projected on for the shares, and not for the counts.", "The d shell of Ca is wide enough to take in part of the neighbours' states, so its weight at the Fermi level can be too high."], "structure": {"cell": {"a": 10.158, "b": 6.323, "c": 12.883, "beta": 103.53}, "sites": [["Ca", "4i", 0.0373, 0, 0.1416], ["Ca", "4i", 0.0815, 0, 0.6385], ["Ca", "4i", 0.299, 0, 0.4017], ["Ca", "4i", 0.3148, 0, 0.9901], ["Ca", "4i", 0.425, 0, 0.739], ["Rh", "8j", 0.196, 0.2817, 0.8021]], "relaxed_in": "r²SCAN", "starting_structure": "a calculated one from the Open Quantum Materials Database"}, "values": {"filled_shells": {"Rh 4d": {"electrons_per_atom": 9.0, "centre_eV": -1.78, "lower_mark_eV": -2.5, "upper_mark_eV": -0.9}}, "states_at_the_fermi_level_per_eV_per_atom": 0.61, "mean_states_per_eV_per_atom_in_ranges_from_the_fermi_level": {"−1.5 to 0 eV": 0.9, "−0.3 to 0 eV": 0.59, "0 to 0.3 eV": 0.63, "0 to 1.5 eV": 0.76}, "shares_at_the_fermi_level_percent": {"Ca 3d": 50, "Rh 4d": 15, "the rest": 35}, "states_at_the_fermi_level_per_eV_per_atom_of_its_element": {"Ca 3d": 0.43, "Rh 4d": 0.32}}, "ground_state": {"method": "r²SCAN", "program": "our DFT code", "energy_above_hull_meV_per_atom": 46, "magnetic_order": "none"}, "notes_on_the_results": {"notes": ["Within 1.5 eV of the Fermi level the density of states, per eV and atom and averaged over about 0.1 eV, is highest (1.51) at the lower end of that range. Within 1.5 eV of the Fermi level it is lowest (0.50) at +0.40 eV.", "The remaining notes are on the crystal's structure and ground state.", "The crystal lies 46 meV per atom above another structure of this formula, one from Alexandria in space group C2/c."]}, "run_times": {"this_property": ["Our DFT code, r²SCAN single point with density of states, 2 runs (14 atoms, 147 k-points, 1,014-point k-mesh for the density of states): 2.1 to 2.5 min each on 16 vCPUs (Intel Xeon).", "Of these, the runs added for the analysis of the shells (methods run: r²SCAN) used 40 vCPU-minutes.", "Of these, the runs added for the analysis of the Fermi level (methods run: r²SCAN) used 34 vCPU-minutes.", "A calculation may also rest on runs that weren't added for it."]}}